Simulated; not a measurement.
{"formula": "La2IrCuAs2O2", "space_group": "P-4m2", "property": "phonon spectrum", "method": {"name": "harmonic phonons by finite displacements in r²SCAN", "program": "Our DFT code for the forces and phonopy 4.13 for the interpolation, with our own scripts for the force constants and sums", "known_error": "In our tests of r²SCAN, 11 of 136 crystals with a measured structure had an imaginary mode, and in 7 crystals whose lowest mode was at 20i to 73i cm⁻¹, VASP's lay within 9 cm⁻¹ of it."}, "notes": ["The force constants are from frozen waves at 6 distinct wavevectors, on a superlattice that is at least 8 Å across.", "The electrons are smeared by 0.15 eV, which weakens any anomaly that comes from the Fermi surface.", "The zone's boundary is listed only where a wave doubles the cell.", "In a metal an imaginary mode can depend on the functional: in our test on a compound without moments, one of about 70i cm⁻¹ in r²SCAN was a real 75 in PBEsol.", "The k-points can move a metal's low modes far: in our tests a denser mesh raised one by half in one metal, and made a large imaginary one real in another.", "The dispersion's lines are in the reciprocal axes of the conventional cell, and run from Γ up to the wave that doubles the primitive cell. A point with * is interpolated, which is least sure for the lowest branches, and can make a real mode imaginary. On a superlattice under 10 Å across, a low mode with * can be off by half or more, as one was in our test of HfVGe.", "A negative frequency is an imaginary one.", "The values leave out spin–orbit coupling."], "caution": "Some of these results are doubtful; see the notes after them.", "structure": {"cell": {"a": 4.143, "c": 8.505}, "sites": [["La", "2g", 0, 0.5, 0.3598], ["Ir", "1a", 0, 0, 0], ["Cu", "1b", 0.5, 0.5, 0], ["As", "2g", 0, 0.5, 0.8484], ["O", "1c", 0.5, 0.5, 0.5], ["O", "1d", 0, 0, 0.5]], "relaxed_in": "r²SCAN", "starting_structure": "a calculated one from the Open Quantum Materials Database"}, "values": {"has_imaginary_modes": true, "most_imaginary_frequency_cm-1": -26, "most_imaginary_at": "X", "highest_frequency_cm-1": 499, "optical_frequencies_at_gamma_cm-1": [38, 38, 60, 60, 81, 105, 121, 121, 183, 192, 192, 196, 209, 222, 222, 298, 298, 300, 402, 410, 410], "frequencies_at_zone_boundary_cm-1": {"X": [-26, 33, 52, 63, 76, 88, 90, 103, 103, 116, 162, 171, 180, 190, 191, 211, 220, 225, 310, 311, 354, 359, 441, 442], "R": [-25, 39, 52, 63, 75, 89, 90, 103, 104, 116, 162, 174, 178, 190, 191, 211, 220, 226, 310, 313, 354, 359, 439, 440], "Z": [26, 26, 40, 40, 54, 54, 62, 63, 106, 121, 121, 189, 192, 192, 199, 203, 222, 222, 298, 298, 302, 395, 410, 410], "M": [26, 56, 56, 65, 109, 109, 109, 112, 125, 125, 149, 170, 196, 199, 201, 201, 222, 225, 277, 280, 281, 281, 498, 498], "A": [33, 62, 62, 66, 109, 110, 110, 112, 124, 124, 149, 169, 196, 198, 201, 201, 220, 226, 277, 278, 281, 281, 499, 499]}, "dispersion_cm-1": {"(ζ, 0, 0)": {"ζ = 0": [0, 0, 0, 38, 38, 60, 60, 81, 105, 121, 121, 183, 192, 192, 196, 209, 222, 222, 298, 298, 300, 402, 410, 410], "ζ = 1/8*": [-17, 18, 39, 40, 49, 64, 69, 76, 106, 120, 135, 180, 188, 192, 196, 208, 222, 223, 289, 303, 326, 389, 406, 421], "ζ = 1/4*": [7, 15, 45, 48, 69, 72, 75, 93, 109, 117, 156, 175, 177, 191, 194, 208, 221, 223, 287, 315, 365, 372, 395, 437], "ζ = 3/8*": [-20, 31, 50, 57, 71, 77, 90, 102, 112, 116, 165, 169, 176, 191, 191, 210, 220, 224, 293, 334, 337, 378, 414, 447], "ζ = 1/2": [-26, 33, 52, 63, 76, 88, 90, 103, 103, 116, 162, 171, 180, 190, 191, 211, 220, 225, 310, 311, 354, 359, 441, 442]}, "(ζ, ζ, 0)": {"ζ = 0": [0, 0, 0, 38, 38, 60, 60, 81, 105, 121, 121, 183, 192, 192, 196, 209, 222, 222, 298, 298, 300, 402, 410, 410], "ζ = 1/8*": [-24, 33, 41, 44, 58, 62, 71, 84, 106, 131, 136, 178, 187, 187, 196, 207, 222, 223, 277, 321, 338, 382, 397, 432], "ζ = 1/4*": [12, 49, 57, 58, 60, 75, 82, 106, 122, 140, 164, 174, 174, 177, 197, 205, 222, 224, 263, 327, 343, 359, 416, 465], "ζ = 3/8*": [36, 41, 66, 68, 84, 97, 98, 109, 127, 136, 157, 170, 187, 190, 199, 202, 222, 225, 261, 299, 308, 310, 477, 490], "ζ = 1/2": [26, 56, 56, 65, 109, 109, 109, 112, 125, 125, 149, 170, 196, 199, 201, 201, 222, 225, 277, 280, 281, 281, 498, 498]}, "(0, 0, ζ)": {"ζ = 0": [0, 0, 0, 38, 38, 60, 60, 81, 105, 121, 121, 183, 192, 192, 196, 209, 222, 222, 298, 298, 300, 402, 410, 410], "ζ = 1/8*": [9, 9, 18, 38, 38, 60, 60, 81, 105, 121, 121, 183, 192, 192, 197, 208, 222, 222, 298, 298, 301, 401, 410, 410], "ζ = 1/4*": [17, 17, 35, 39, 39, 58, 58, 78, 105, 121, 121, 185, 192, 192, 199, 206, 222, 222, 298, 298, 301, 399, 410, 410], "ζ = 3/8*": [24, 24, 39, 39, 50, 55, 55, 72, 105, 121, 121, 187, 192, 192, 200, 203, 222, 222, 298, 298, 302, 396, 410, 410], "ζ = 1/2": [26, 26, 40, 40, 54, 54, 62, 63, 106, 121, 121, 189, 192, 192, 199, 203, 222, 222, 298, 298, 302, 395, 410, 410]}}, "density_of_states": {"bin_width_cm-1": 25, "percent_of_modes": [1, 8, 12, 7, 9, 4, 7, 12, 12, 2, 2, 4, 4, 4, 3, 2, 1, 2, 2, 2], "percent_imaginary": 0.8}, "mean_frequency_cm-1": null, "zero_point_energy_meV_per_atom": null, "vibrational_entropy_J_per_K_mol_atoms": null, "isochoric_heat_capacity_J_per_K_mol_atoms": null}, "ground_state": {"method": "r²SCAN", "program": "our DFT code", "energy_above_hull_meV_per_atom": 43, "magnetic_order": "none"}, "notes_on_the_results": {"notes": ["The imaginary modes weren't calculated again with more k-points, although too few can make one where the bands are steep.", "There are imaginary modes at 2 of the 6 wavevectors that were calculated. The lowest calculated mode is 26i cm⁻¹ at X. It has 80% of its kinetic energy on Ir and 20% on As, and moves the atoms mostly perpendicular to c. Ir moves furthest. So the crystal, as calculated, would distort at 0 K, unless zero-point motion prevents it. Heat can make such a structure stable, which harmonic phonons can't show.", "The sums over the modes don't count as values, since they need every mode to be real. With every imaginary mode, which is 0.8% of all, taken as a real one of the same size, the sums over the zone give a mean frequency of 186 cm⁻¹, a zero-point energy of 34.6 meV per atom, and at 298 K an entropy of 35.1 and a heat capacity of 22.8 J/(K·mol of atoms). The lowest gap in the spectrum runs from 211 to 220 cm⁻¹."]}, "run_times": {"this_property": ["Our DFT code, r²SCAN single point (8 atoms, 576 k-points): 28 s on 4 vCPUs (AMD EPYC).", "Our DFT code, r²SCAN single point, 39 runs: from 21 s (8 atoms, 576 k-points) to 69 s (16 atoms, 288 k-points) on 16 vCPUs (AMD EPYC), summing to 28 min.", "phonopy, phonon spectrum and thermal properties from given force constants (8 atoms): 2 s on 4 vCPUs (AMD EPYC).", "phonopy, phonon density of states from given force constants (8 atoms): 2 s on 4 vCPUs (AMD EPYC).", "phonopy, phonon dispersion from given force constants (8 atoms): 2 s on 4 vCPUs (AMD EPYC).", "Together these used 7.4 vCPU-hours."]}}